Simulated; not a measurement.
{"film": "amorphous In–Ga oxide (In:Ga = 3:1)", "defect": "one H in an oxygen vacancy", "series": "Single H atoms in oxygen vacancies in amorphous In–Ga oxide (In:Ga = 3:1), from site to site", "method": "Plane-wave PAW DFT in our DFT code, at the one k-point (¼, ¼, ¼) and at the film's own fixed lattice. r²SCAN found the structures, with the middle of a smooth cutoff at 330 eV in the searches and then at 540 eV. HSE06, DD-PBE0 and HISS are single points at those structures, at 510 eV. DD-PBE0 has 1/ε∞ = 0.255 of exact exchange, by the film's calculated ε∞, and HISS is a double range-separated hybrid. An even number of electrons was relaxed without spin, and then tested for a lower magnetic state in r²SCAN, but in the hybrids only at saddles with a narrow gap. \"HSE06, relaxed\" is no single point, but has each structure converged again in HSE06. At each charge DFT relaxed starting structures about the site, and for a full shell that stayed there a learned potential proposed more. The lowest form at the site was taken, which needn't be the lowest in the cell. Where hops were searched, it then settled, step by step, into any lower minimum that it reaches with its electrons kept, either over less than 0.2 eV or, if that minimum is no hop away, by a way no higher than its lowest hop. Values are for the settled form unless they say otherwise. Only forms with the H on metal were searched, and a hydroxyl beside trapped electrons may lie lower. Further electrons count as the defect's if a metal within 4.2 Å of the H has a good share of them, so their trap may be a new bond beside it. Some starts at −1 moved metals or an O by 1 to 3 Å to make room for one, and how fast such a form arises is unknown. The learned potential followed up only the first round of those starts, and only where that gave a new or lower form. A formation energy has the Fermi level at the conduction edge, counts O from ½O₂ and H from ½H₂ at rest, and has Kumagai and Oba's correction for a charge's images. A level (q/q′) is the Fermi level at which those charges tie. Levels are counted from the same method's conduction edge in the perfect cell, with its atoms at rest, so a negative one is in the gap and a positive one in the band. That edge is at Γ, from a 2×2×2 mesh. Electrons that spread over more than a quarter of the atoms are the band's, and give no value. Atoms' shares and charges, lengths and harmonic wavenumbers are r²SCAN's. A free energy adds the ideal gas and three modes for each atom that comes or goes, and no other change in the film's vibrations or edges. To see whether the glass itself had relaxed, each full shell's form was undone, with any missing O put back in the best of up to 25 holes. A form one hop away wasn't, and may include such a gain. It's the end of one of the lowest few hops, and others may end lower. In, Ga and Zn count as bonded to O within 2.65, 2.35 and 2.5 Å, and to H within 2.45, 2.2 and 2.25. A bond to O is broken or made if it passes that by 0.15 Å on both sides. Coordinates are in Å from the O, the vacant site, the H or the middle of two H.", "film's_making": "The film is modelled by 8 cubic, periodic and stoichiometric cells of 180 atoms, with no surface and no hydrogen of their own. A learned potential cooled each from a melt, at 10 K/ps from 1,900 to 700 K, at no pressure. r²SCAN relaxed the cells to zero pressure, though a cube keeps a shear stress of about 1 GPa, and aged them: it put a vacancy (neutral, and +2) or a proton at each O, or a hydride beside each metal atom, relaxed, undid that and relaxed again, and kept any form that was over 0.04 eV lower with no O–O or metal–metal bond. A wider search can still find lower ones. A sputtered or ALD film isn't made so, and its structure may differ.", "known_errors": "At 34 sites r²SCAN's search was repeated with twice the effort and another seed. Of their 60 forms, 49 kept their energy within 0.05 eV. Seven came out lower, by up to 0.4 eV (about 30% of r²SCAN's gap), and four higher, by up to 0.75. Forms in five compositions were relaxed again in cells eight times as large, in r²SCAN at the lower cutoff and with no new search. Some bare vacancies then gave their electrons to the band, and fell by 0.4 to 1.5 eV (30% of r²SCAN's gap or more), so the small cell can hold forms that a film wouldn't. They were all three neutral ones whose filled level lay within 0.3 eV of the conduction edge, three of 13 from there to 0.7, and seven of nine at +1 within 0.6, but none of 13 deeper forms. With electrons kept at the defect, 39 levels moved by 0.05 eV (root mean square; 4% of that gap), and 81 formation energies by 0.06, but 20 others, in which more than five atoms move over 0.5 Å, by 0.18 (15%). At the same structures, 16 r²SCAN levels differed in VASP by 0.04 eV, and 40 formation energies by 0.07 (root mean squares; 3 and 5% of the gap). From each method's conduction edge, 29 levels lay on average 0.57 eV higher in r²SCAN than in the RPA with G₀W₀'s edge, and 0.40 higher in HSE06 (19 and 14% of G₀W₀'s gap). DD-PBE0's and HISS's differed from the RPA's by 2 and 5% of it (root mean squares), though their gaps are 17% wider. Those tests were made before starts that rearrange the film were added at −1. With about twice the starts, that form's energy then stayed within 0.05 eV at 11 of 16 sites, fell at two, by up to 0.7 eV (about half of r²SCAN's gap), and rose at three, by up to 0.5. In cells eight times as large, 20 forms with two electrons trapped beside one H were relaxed again too. Five of the nine whose filled level lay over r²SCAN's conduction edge or within 0.3 eV of it gave them to the band, but none of 11 deeper ones. With their electrons kept, their levels moved by 0.05 eV (root mean square; 3% of r²SCAN's gap). ", "lab_check": "We found no measured thermodynamic level or formation energy of this defect in an amorphous film, so those and their trends with composition are unchecked. In crystalline ZnO, r²SCAN makes H on an O site a shallow donor, as is observed. Five of hydrogen's harmonic wavenumbers in crystalline ZnO and In₂O₃ were 5.3% from measured ones in r²SCAN (root mean square, with the stretches' anharmonicity taken out), which just misses our bar of 5%. This defect's two were 8% low and 5% high. HSE06's gap of amorphous InGaZnO₄ is 21% under measured ones, and DD-PBE0's and HISS's are 8 to 9% over.", "cell": {"atoms": "In54 Ga18 O108", "side_Å": 13.28, "film's_density_g/cm³": 6.51}, "site": "cell 6, site 172 (In3Ga), an O that was chosen at random, apart from its cell's others", "that_O_in_the_perfect_film": {"its_metals_(and_how_many_O_each_has)": "Ga at 1.97 Å (6 O), In at 2.12 Å (6 O), In at 2.19 Å (6 O), In at 2.32 Å (6 O)", "Bader_charge_e": -1.3, "electron's_potential_energy_over_the_mean_at_O_eV": 0.42, "atoms_within_3.5_Å_xyz": "O 0.00 0.00 0.00; Ga -0.84 1.45 -1.03; In 0.01 -1.48 -1.52; In -1.55 -0.85 1.29; In 0.90 1.29 1.70; O -2.48 0.94 0.06; O -0.95 0.23 -2.51; O 1.73 -0.60 2.04; O -0.47 2.74 0.42; O -0.96 0.87 2.54; O -0.94 -2.73 0.08; O 2.26 2.19 0.54; O 0.68 2.36 -2.05; O 1.70 -0.85 -2.60; In 3.19 -0.98 0.69"}, "cell's_gap_eV": {"r²SCAN": 1.39, "HSE06": 2.37, "DD-PBE0": 3.1, "HISS": 3.29, "HSE06, relaxed": 2.41}, "calculated_static_permittivity_in_the_correction": 15.0, "charges": [{"charge": "+1", "starting_structures": "28", "hydrogen_is": "H on metal", "hydrogen": [{"nearest_O_Å": 2.525, "its_metals": "In at 1.92 Å (5 O), In at 2.14 Å (6 O)", "Bader_charge_e": -0.49}], "from_the_chosen_site_Å": 0.25, "film's_change": {"furthest_move": "O by 0.22 Å"}, "atoms_within_3.5_Å_xyz": "H 0.00 0.00 0.00; In 0.03 -1.22 -1.48; In -1.54 -0.65 1.34; Ga -0.90 1.84 -1.12; O 1.62 -0.35 1.90; O -2.33 1.12 0.06; O -0.88 0.51 -2.43; O -0.91 -2.47 0.11; In 0.99 1.64 1.83; O -0.88 1.09 2.52; O -0.40 2.88 0.43; O 1.72 -0.57 -2.53; O 2.26 2.32 0.43; In 3.24 -0.71 0.70; O 0.67 2.67 -2.05", "H's_wavenumbers_cm⁻¹": [1234, 784, 777], "formation_energy_eV": {"r²SCAN": 2.64, "HSE06": 2.59, "DD-PBE0": 2.92, "HISS": 3.22, "HSE06, relaxed": 2.61}, "of_which_the_images'_correction_in_r²SCAN_eV": 0.1, "a_lower_form_one_hop_away": {"hop": "from H on metal to a hydroxyl", "barrier_in_r²SCAN_eV": 1.25, "formation_energy_eV": {"r²SCAN": 2.08, "HSE06": 1.94, "DD-PBE0": 2.28, "HISS": 2.68, "HSE06, relaxed": 1.95}}, "to_add_for_a_free_energy_eV": {"for its O, against 0.2 bar of O₂": {"100 °C": -0.4}, "for its H, against 0.05 bar of H₂": {"100 °C": 0.29, "250 °C": 0.41}, "note": "Those two gases can't be in equilibrium together. In H₂, water sets a far lower potential for O, which wasn't calculated."}}, {"charge": "0", "starting_structures": "9, of which 5 gave electrons to the conduction band", "hydrogen_is": "H on metal", "hydrogen": [{"nearest_O_Å": 2.603, "its_metals": "In at 2.00 Å (5 O), In at 2.20 Å (6 O)", "Bader_charge_e": -0.52}], "trapped_electrons": {"of_the_highest_filled_level": "In with 4 O has 17% (and gains 0.41 e), In with 5 O has 11% (and gains 0.21 e)", "closest_of_those_metals": "In–In at 3.29 Å, against 3.38 in the perfect film"}, "from_the_chosen_site_Å": 0.45, "film's_change": {"furthest_move": "O by 1.81 Å", "move_over_0.5_Å": "1 O and 1 In", "bonds_broken": "2 In–O", "bonds_made": "2 In–O and 1 Ga–O"}, "trapped_electrons'_Kohn–Sham_level_eV": {"r²SCAN": 0.2, "HSE06": -0.16, "DD-PBE0": -0.83, "HISS": -0.64, "HSE06, relaxed": -0.35}, "formation_energy_eV": {"r²SCAN": 5.24, "HSE06": 5.21, "DD-PBE0": 5.25, "HISS": 5.79, "HSE06, relaxed": 5.18}}, {"charge": "−1", "starting_structures": "93, of which 74 gave electrons to the conduction band, 1 went to another place or bonding and 1 trapped their charge elsewhere in the film", "hydrogen_is": "H on metal", "hydrogen": [{"nearest_O_Å": 2.488, "its_metals": "Ga at 1.70 Å (5 O), In at 2.15 Å (5 O), In at 2.33 Å (4 O)", "Bader_charge_e": -0.53}], "trapped_electrons": {"of_the_highest_filled_level": "In with 4 O has 19% (and gains 0.71 e), In with 5 O has 15% (and gains 0.46 e)", "closest_of_those_metals": "In–In at 2.94 Å, against 3.28 in the perfect film"}, "from_the_chosen_site_Å": 0.81, "film's_change": {"furthest_move": "O by 1.72 Å", "move_over_0.5_Å": "1 O and 1 In", "bonds_broken": "5 In–O", "bonds_made": "4 In–O"}, "atoms_within_3.5_Å_xyz": "H 0.00 0.00 0.00; Ga -1.15 0.94 -0.81; In 0.58 0.76 1.93; In -0.49 -2.03 -1.02; O -0.86 2.25 0.64; O -1.35 -0.38 -2.19; O 0.42 1.76 -1.99; O 1.20 -1.25 2.08; O -2.71 0.25 0.29; O 1.90 1.81 0.84; In -1.91 -1.56 1.51; O 1.24 -1.49 -2.20; O -1.28 0.21 2.70; In 2.80 -1.73 0.91; In 0.77 3.41 -0.02", "H's_wavenumbers_cm⁻¹": [1408, 1038, 757], "trapped_electrons'_Kohn–Sham_level_eV": {"r²SCAN": -0.17, "HSE06": -0.7, "DD-PBE0": -1.39, "HISS": -1.24, "HSE06, relaxed": -0.75}, "formation_energy_eV": {"r²SCAN": 5.32, "HSE06": 4.95, "DD-PBE0": 4.65, "HISS": 4.97, "HSE06, relaxed": 4.89}, "of_which_the_images'_correction_in_r²SCAN_eV": 0.05, "to_add_for_a_free_energy_eV": {"for its O, against 0.2 bar of O₂": {"100 °C": -0.4}, "for its H, against 0.05 bar of H₂": {"100 °C": 0.32}, "note": "Those two gases can't be in equilibrium together. In H₂, water sets a far lower potential for O, which wasn't calculated."}}], "level_(+1/−1)_from_the_conduction_edge_eV": {"r²SCAN": 1.34, "HSE06": 1.18, "DD-PBE0": 0.87, "HISS": 0.88, "HSE06, relaxed": 1.14}, "that_level_with_the_lower_forms_one_hop_away_eV": {"r²SCAN": 1.62, "HSE06": 1.51, "DD-PBE0": 1.19, "HISS": 1.15, "HSE06, relaxed": 1.47}, "stable_charge_at_the_conduction_edge,_before_any_hop": {"r²SCAN": "+1", "HSE06": "+1", "DD-PBE0": "+1", "HISS": "+1", "HSE06, relaxed": "+1"}, "those_methods_agree_on_it": true, "formation_energy_of_this_site's_vacancy_with_no_H,_before_any_settling_elsewhere,_by_charge_eV": {"+2": {"r²SCAN": 1.9, "HSE06": 1.75, "DD-PBE0": 2.39, "HISS": 2.45, "HSE06, relaxed": 1.79}}, "energy_of_filling_it_from_H₂,_for_each_H,_with_electrons_at_the_conduction_edge_eV": {"from charge +2 to +1": {"r²SCAN": 0.74, "HSE06": 0.84, "DD-PBE0": 0.53, "HISS": 0.77, "HSE06, relaxed": 0.82}}, "notes": ["At charge 0, in r²SCAN, HSE06 and relaxed HSE06, the highest filled level lies over the conduction edge or within 0.6 eV of it, so in a larger cell the band may take its electrons.", "At charge −1, in r²SCAN, the highest filled level lies over the conduction edge or within 0.3 eV of it, so in a larger cell the band may take its electrons."], "note_on_the_runs": "A run of rough relaxations has up to four, with the time of all and the steps of the longest.", "run_times": ["rough r²SCAN relaxations of a search, in our DFT code, 14 runs (180 atoms): 71 to 472 s each on 8 vCPUs (AMD EPYC).", "relaxations with a learned potential, and not DFT (180 atoms): 7 s on one shared H100.", "rough r²SCAN relaxations of a search, in our DFT code, 33 runs (180 atoms): 179 to 2,714 s each on 4 vCPUs (AMD EPYC, AMD EPYC 9755, Intel Xeon).", "r²SCAN relaxation and single point, in our DFT code, 4 runs (180 atoms): 277 to 666 s each on 8 vCPUs (AMD EPYC, AMD EPYC 9755).", "single points in HSE06, DD-PBE0, HISS, with the search for lower states, in our DFT code, 2 runs (180 atoms): 37 to 41 s each on one H200.", "HSE06 relaxation and single point, in our DFT code, 2 runs (180 atoms): 20 to 36 s each on one H200.", "r²SCAN force constants by finite differences, in our DFT code, 3 runs (180 atoms): 208 to 362 s each on 8 vCPUs (AMD EPYC, AMD EPYC 9755).", "single points in HSE06, DD-PBE0, HISS, with the search for lower states, in our DFT code, 2 runs (180 atoms): 47 to 197 s each on one H100.", "HSE06 relaxation and single point, in our DFT code, 2 runs (180 atoms): 35 to 80 s each on one H100.", "the molecule O₂ in each method, in our DFT code (2 atoms): 43 s on one H200.", "the molecule H₂ in each method, in our DFT code (2 atoms): 44 s on one H200.", "single points in r²SCAN, HSE06, DD-PBE0, HISS, with the search for lower states, in our DFT code (180 atoms): 144 s on one H200.", "single points in HSE06, with the search for lower states, in our DFT code (180 atoms): 40 s on one H200."]}